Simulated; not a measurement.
{"formula": "Cd4Al6MoO16", "space_group": "I-43m", "property": "self-trapping of a carrier as a small polaron", "of": {"carrier": "electron"}, "method": {"name": "r²SCAN supercell at one k-point, searched from several distortions in PBEsol, with the carrier's self-interaction avoided by taking its energy from an orbital of the distorted, neutral cell and its forces from a run with a twentieth of it, and corrected for the cell's size", "program": "VASP 6.6.1, with our DFT code for the permittivities, and pydefect 0.10.1 for the correction", "known_error": "In 34 cases in oxides and halides, of which only three were free holes, it agreed with measurement on whether a carrier traps itself."}, "notes": ["A starting distortion around a single atom was calculated for Cd, and for no other element.", "Only a few of the crystal's bonds and sites were distorted, so a trap elsewhere isn't ruled out.", "The remaining notes are on the crystal's structure and ground state.", "In a wide-gap oxide of Ti, V, Nb, Ta, Mo or W, the gap in r²SCAN is typically 0 to 15% below the measured edge of absorption, by our tests."], "structure": {"cell": {"a": 9.209}, "sites": [["Cd", "8c", 0.2504, 0.2504, 0.2504], ["Al", "12d", 0.25, 0.5, 0], ["Mo", "2a", 0, 0, 0], ["O", "8c", 0.1105, 0.1105, 0.1105], ["O", "24g", 0.1444, 0.1444, 0.5658]], "relaxed_in": "r²SCAN", "starting_structure": "a calculated one from the Materials Cloud three-dimensional crystals database, as copied in the data set Massive Atomic Diversity"}, "values": {"trapping_energy_eV": 0.0}, "ground_state": {"method": "r²SCAN", "program": "our DFT code", "energy_above_hull_meV_per_atom": 39, "magnetic_order": "none"}, "notes_on_the_results": {"notes": ["The supercell has 108 atoms, and its images lie 13.0 Å apart. In that cell, at one mean-value k-point, away from Γ, VASP relaxed one starting distortion with PBEsol, in which it never bound the electron, and then that one with r²SCAN. In r²SCAN, at that k-point, the undistorted cell's lowest empty orbital is 48% on O and 43% on Cd, counting only what lies within spheres about the atoms, which would miss much of it if it is s-like.", "No self-trapped electron was found. Held on a single Cd (one with 4 O neighbours), it costs 0.31 eV more than a free electron at the conduction-band bottom, and is on the verge of spreading out. So the trapping energy is given as 0. A large polaron, wider than the cell, isn't ruled out."]}, "run_times": {"this_property": ["Our DFT code, r²SCAN single point (27 atoms, 3×3×3 k-mesh): 12 s on 4 vCPUs (AMD EPYC).", "Our DFT code, r²SCAN DFPT Γ-point phonons, permittivity and Born charges with their ground state (27 atoms, 3×3×3 k-mesh, further k-points of its own for the field's response): 53 s on 16 vCPUs (AMD EPYC).", "pydefect, finite-size charge corrections, 2 runs: 3 to 4 s each on 4 vCPUs (AMD EPYC)."]}}